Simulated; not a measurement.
{"formula": "TeS2O8", "space_group": "C2/m", "property": "Seebeck coefficient against doping and temperature", "of": {"carriers": "holes"}, "method": {"name": "Boltzmann equation at a constant relaxation time, on r²SCAN's bands with spin–orbit coupling and without rVV10", "program": "The DFT code and BoltzTraP2 26.3.1", "known_error": "In our only tests with gaps over 1 eV in r²SCAN, on three oxides and TiCoSb, whose gaps reach 2.2 eV, it fell short of all 14 measured coefficients, typically by a third."}, "notes": ["BoltzTraP2 interpolated the bands from 146 k-points that symmetry leaves distinct, and misses further points near the edges by about 1 meV.", "Each mass is that of one parabolic band with as many holes and the same conductivity or Seebeck coefficient.", "The values without an axis are for grains of all orientations side by side. In so low a symmetry the axes are the conductivity's principal ones, which are found anew at each doping and temperature.", "While one sign of carrier conducts, the coefficient depends on how the relaxation time changes with energy, and not on its length. The second set of values has scattering in proportion to the density of states, which in doped crystals missed measurements by more, nearly always falling short, and sometimes had the wrong sign.", "Doping only moves the Fermi level in the static crystal's bands, which is crude at 10²¹ per cm³. Phonon drag and polarons are left out, and whether the crystal can be so doped or so heated isn't calculated.", "The remaining notes are on the crystal's structure and ground state.", "The gap in r²SCAN+rVV10 is typically 20 to 30% too narrow, by our tests."], "caution": "Some of these results are doubtful; see the notes after them.", "values": {"net_doping_per_cm3": [1e+18, 1e+19, 1e+20, 1e+21], "seebeck_coefficient_microvolt_per_K": {"300 K": [802, 603, 405, 206], "600 K": [824, 625, 427, 224], "900 K": [828, 630, 431, 228]}, "seebeck_coefficient_with_scattering_by_density_of_states_microvolt_per_K": {"300 K": [768, 570, 373, 189], "600 K": [834, 636, 437, 239], "900 K": [845, 646, 448, 247]}, "seebeck_coefficient_by_axis_microvolt_per_K": {"best conducting": {"300 K": [804, 606, 407, 208], "600 K": [824, 626, 427, 225], "900 K": [828, 630, 431, 228]}, "second": {"300 K": [796, 598, 399, 202], "600 K": [821, 623, 424, 221], "900 K": [826, 628, 429, 226]}, "third": {"300 K": [802, 604, 406, 208], "600 K": [827, 629, 430, 228], "900 K": [834, 636, 437, 234]}}, "conductivity_over_relaxation_time_1e18_per_ohm_m_s": {"300 K": [0.0038, 0.038, 0.38, 3.5], "600 K": [0.0024, 0.024, 0.24, 2.3], "900 K": [0.0018, 0.018, 0.18, 1.7]}, "conductivity_over_relaxation_time_by_axis_1e18_per_ohm_m_s": {"best conducting": {"300 K": [0.0069, 0.069, 0.69, 6.4], "600 K": [0.0044, 0.044, 0.44, 4.2], "900 K": [0.0032, 0.032, 0.32, 3.1]}, "second": {"300 K": [0.0034, 0.034, 0.33, 3.1], "600 K": [0.0021, 0.021, 0.21, 1.9], "900 K": [0.0015, 0.015, 0.15, 1.4]}, "third": {"300 K": [0.0012, 0.012, 0.12, 1.1], "600 K": [0.00079, 0.0079, 0.078, 0.74], "900 K": [0.00059, 0.0059, 0.058, 0.55]}}, "fermi_level_below_the_valence_band_top_eV": {"300 K": [-0.19, -0.13, -0.07, 0.0], "600 K": [-0.42, -0.3, -0.19, -0.06], "900 K": [-0.67, -0.49, -0.31, -0.12]}, "conductivity_mass_in_electron_masses": {"300 K": [7.3, 7.3, 7.4, 8.0], "600 K": [12, 12, 12, 12], "900 K": [16, 16, 16, 17]}, "seebeck_mass_in_electron_masses": {"300 K": [11, 11, 11, 10], "600 K": [6.5, 6.5, 6.4, 5.9], "900 K": [4.5, 4.5, 4.4, 4.1]}, "highest_power_factor_over_relaxation_time_1e10_W_per_m_K2_s": {"300 K": 15, "600 K": 11, "900 K": 8.7}, "doping_at_that_power_factor_per_cm3": {"300 K": 1e+21, "600 K": 1e+21, "900 K": 1e+21}, "seebeck_coefficient_at_that_power_factor_microvolt_per_K": {"300 K": 206, "600 K": 224, "900 K": 228}, "gap_of_these_bands_eV": 2.21}, "structure": {"cell": {"a": 9.919, "b": 6.118, "c": 4.952, "beta": 103.39}, "sites": [["Te", "2a", 0, 0, 0], ["S", "4i", 0.2023, 0, 0.6743], ["O", "4i", 0.1683, 0, 0.3615], ["O", "4i", 0.349, 0, 0.7748], ["O", "8j", 0.1292, 0.1923, 0.7712]], "relaxed_in": "r²SCAN+rVV10", "starting_structure": "a calculated one from the Alexandria database"}, "ground_state": {"method": "r²SCAN+rVV10", "program": "dft", "energy_above_hull_meV_per_atom": 100, "magnetic_order": "none"}, "notes_on_the_results": {"notes": ["The holes are so heavy that they may hop rather than move in bands, which the calculation assumes.", "The bands have a gap of 2.21 eV, against a gap of 2.26 eV without spin–orbit coupling.", "Within 0.3 eV of their top, the valence bands have maxima at a point near k = (0.67, 0, −0.21) (2 valleys) and at the zone-boundary point k = (0.5, 0.5, −0.5) (one valley, 0.01 eV lower). Here k is in the reciprocal axes of the conventional cell. Valleys with a barrier of under 15 meV between them count as one.", "The highest power factor is sought among the dopings of 10¹⁷ to 10²¹ per cm³ that give the coefficient the carriers' own sign, and leave the Fermi level within 0.5 eV of the gap. At 300, 600 and 900 K it is still rising at one of those limits."]}, "run_times": {"this_property": ["r²SCAN single point, 2 runs (11 atoms): 8 s (64 k-points) and 15 s (297 k-points) on 4 vCPUs (AMD EPYC).", "r²SCAN single point with band energies (11 atoms, 64 k-points, bands at 146 k-points): 8 s on 16 vCPUs (AMD EPYC).", "r²SCAN single point with band energies (11 atoms, 64 k-points, bands at 39 k-points): 11 s on 4 vCPUs (AMD EPYC).", "r²SCAN+SOC single point with band energies, 2 runs (11 atoms, 64 k-points): 22 s (bands at 84 k-points) and 24 s (bands at 102 k-points) on 16 vCPUs (Intel Xeon).", "BoltzTraP2, band interpolation and Boltzmann transport (11 atoms, 7 bands, 146 irreducible k-points): 7 s on 4 vCPUs (AMD EPYC).", "BoltzTraP2, band interpolation and search for valleys (11 atoms, 7 bands, 146 irreducible k-points): 3 s on 4 vCPUs (AMD EPYC).", "Together these used 17 vCPU-minutes."]}}